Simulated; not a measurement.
{"formula": "LiNbO3", "space_group": "R3c", "property": "a dopant's or impurity's charge states, levels and formation energy", "of": {"defect": "Au on Nb's site"}, "series": ["Guests on Nb's site in LiNbO3 (R3c)", "Au on Nb's site in different crystals"], "results": {"r²SCAN": {"method": {"name": "r²SCAN supercell at one k-point, searched from several starting structures in PBEsol, corrected for its size, and set against HSE06's band edges, with the energies of the states that are stable or nearly so from a larger supercell of 190 atoms", "program": "VASP 6.6.1 for the supercells and the alignment of the band edges, and our DFT code for the host's permittivities, gap in HSE06 and competing phases, with our own scripts for the search, the relaxations and the size correction", "known_error": "As it's run here, against 33 measured levels of 4d and 5d metals on a site (21 in Si or Ge), this method was 0.18 eV off on average, or 14% of the gap (35% at worst), and mostly too high, where guessing mid-gap is 26% off. Any that it didn't find in the gap (5) count as at its edge. That passed our mark. The tests of the method as it's run here weren't blind: the calculation, and our rules for which values count, were refined after results on those cases had been seen, though nothing was fitted to them. Formation energies were checked only for 8 interstitial 3d metals in Si, and were 0.43 eV (16%) from measured ones on average, and mostly too low.", "formation_energies": "They are VASP's, all raised by 0.53 eV, which is our DFT code's difference from it on single points at a charge of 0, each with its own elements. That is because VASP's PAW files here are lighter. At a charge of +4 the shifted energy still lies about 0.10 eV above our DFT code's. The codes' difference can change with the guest's valence and bonds, so at another charge most of that shift may not apply."}, "values": {"host_band_gap_in_HSE06_eV": 5.03, "stable_charges": [0, -2, -3, -4], "further_charges_may_be_stable": true, "transition_levels": [{"charges": "0/-2", "above_valence_band_eV": 2.7, "below_conduction_band_eV": 2.33}, {"charges": "-2/-3", "above_valence_band_eV": 3.4, "below_conduction_band_eV": 1.63}, {"charges": "-3/-4", "above_valence_band_eV": 3.6, "below_conduction_band_eV": 1.43}], "formation_energy_with_fermi_level_at_valence_band_top_eV": {"0": 3.88, "-1": 6.58, "-2": 9.27, "-3": 12.67, "-4": 16.27}, "formation_energy_with_fermi_level_in_mid_gap_eV": 3.88, "growth_for_these_energies": {"favours_the_defect": "most", "chemical_potentials_from_elements_at_0_K_eV": {"Au": 0.0, "Nb": -7.72}, "in_equilibrium_with": ["elemental Au", "O₂ gas at 1000 K and 1 bar", "solid Li₃NbO₄ from the Materials Project"]}, "unpaired_electrons": {"0": 0, "-2": 0, "-3": 1, "-4": 0}}, "bader_charges": {"method": "Bader's partition of r²SCAN's density in our DFT code, on VASP's structures and spins, in units of e. They are usually much smaller than formal charges.", "by_the_cell's_charge": {"+4": {"guest": 1.7, "atom_that_it_replaces": 2.87, "nearest_neighbours": [{"element": "O", "count": 6, "mean_charge": -0.72, "in_the_perfect_crystal": -1.26}]}, "+3": {"guest": 1.86, "atom_that_it_replaces": 2.87, "nearest_neighbours": [{"element": "O", "count": 6, "mean_charge": -0.85, "in_the_perfect_crystal": -1.26}]}, "+2": {"guest": 1.83, "atom_that_it_replaces": 2.87, "nearest_neighbours": [{"element": "O", "count": 6, "mean_charge": -0.93, "in_the_perfect_crystal": -1.26}]}, "+1": {"guest": 1.83, "atom_that_it_replaces": 2.87, "nearest_neighbours": [{"element": "O", "count": 6, "mean_charge": -1.03, "in_the_perfect_crystal": -1.26}]}, "0": {"guest": 1.77, "atom_that_it_replaces": 2.87, "nearest_neighbours": [{"element": "O", "count": 6, "mean_charge": -1.1, "in_the_perfect_crystal": -1.26}]}, "−2": {"guest": 1.32, "atom_that_it_replaces": 2.87, "nearest_neighbours": [{"element": "O", "count": 5, "mean_charge": -1.16, "in_the_perfect_crystal": -1.26}]}, "−3": {"guest": 1.05, "atom_that_it_replaces": 2.87, "nearest_neighbours": [{"element": "O", "count": 6, "mean_charge": -1.18, "in_the_perfect_crystal": -1.26}]}, "−4": {"guest": 0.49, "atom_that_it_replaces": 2.87, "nearest_neighbours": [{"element": "O", "count": 2, "mean_charge": -1.19, "in_the_perfect_crystal": -1.26}]}}}, "second_code": {"method": "Our DFT code repeated the stable states in r²SCAN as single points on VASP's structures and spins, with its own PAW files and its own energies of the elements. It then searched each for a lower electronic state, with the spin free and the atoms held. The structures, the band edges, any change in a larger supercell and any hydrogen-like estimate are taken from the first calculation, so those aren't checked.", "levels_above_valence_band": {"(0/−2)": {"VASP_eV": 2.7, "dft_eV": 2.67, "difference_as_percent_of_the_gap": -0.5}, "(−2/−3)": {"VASP_eV": 3.4, "dft_eV": 3.42, "difference_as_percent_of_the_gap": 0.4}, "(−3/−4)": {"VASP_eV": 3.6, "dft_eV": 3.55, "difference_as_percent_of_the_gap": -1.0}}, "formation_energy_from_the_elements_in_mid_gap": {"dft_eV": 11.59, "difference_as_percent": 4.8}, "search_by_charge": {"+4": "It found no state more than 0.05 eV lower.", "+3": "It found no state more than 0.05 eV lower.", "+2": "It found no state more than 0.05 eV lower.", "+1": "It found no state more than 0.05 eV lower.", "0": "It found no state more than 0.05 eV lower.", "−2": "It found no state more than 0.05 eV lower.", "−3": "It found no state more than 0.05 eV lower.", "−4": "It found no state more than 0.05 eV lower."}}, "g0w0": {"method": "Our DFT code ran G₀W₀ from r²SCAN, without spin–orbit coupling, on the host's own cell, with a k-mesh of 3×3×3, and on the defect's closed shells, with the supercell's 80 sites and one k-point. A closed shell's quasiparticle gives the level with the atoms held, and our own code corrects that for the cell's size, taking its charge as a point. VASP's energy of the relaxation that follows is added where an electron leaves, and subtracted where one arrives. A level that takes several electrons at once is the mean of its steps. These levels weren't converged in the cell's size or checked against measurements, and a d or f level can depend strongly on the functional from which G₀W₀ starts.", "host's_gap_eV": 5.3, "levels": {"(0/−2)": {"r²SCAN's_level_as_percent_of_HSE06's_gap": 54, "G₀W₀'s_level_above_its_valence_band_eV": 2.61, "as_percent_of_its_gap": 49, "steps": [{"from_charge": 0, "to_charge": -1, "G₀W₀'s_level_with_the_atoms_held_eV": 3.65, "r²SCAN's_relaxation_energy_eV": 0.98, "change_in_a_larger_supercell_eV": 0.02}, {"from_charge": -2, "to_charge": -1, "G₀W₀'s_level_with_the_atoms_held_eV": 1.61, "r²SCAN's_relaxation_energy_eV": 0.94, "change_in_a_larger_supercell_eV": -0.02}]}, "(−2/−3)": {"r²SCAN's_level_as_percent_of_HSE06's_gap": 68, "G₀W₀'s_level_above_its_valence_band_eV": 3.47, "as_percent_of_its_gap": 65, "steps": [{"from_charge": -2, "to_charge": -3, "G₀W₀'s_level_with_the_atoms_held_eV": 4.39, "r²SCAN's_relaxation_energy_eV": 0.92}]}, "(−3/−4)": {"r²SCAN's_level_as_percent_of_HSE06's_gap": 72, "G₀W₀'s_level_above_its_valence_band_eV": 3.53, "as_percent_of_its_gap": 67, "steps": [{"from_charge": -4, "to_charge": -3, "G₀W₀'s_level_with_the_atoms_held_eV": 2.16, "r²SCAN's_relaxation_energy_eV": 1.35, "change_in_a_larger_supercell_eV": 0.03}]}}}}, "HSE06": {"method": {"name": "HSE06 supercell at one k-point, with the atoms relaxed from where r²SCAN left them after a search in PBEsol, and corrected for its size, with r²SCAN's changes of energy in a larger supercell of 190 atoms", "program": "Our DFT code, after the semilocal runs in VASP 6.6.1, with our own scripts for the search, the relaxations and the size correction", "known_error": "As it's run here, against 33 measured levels of 4d and 5d metals on a site (21 in Si or Ge), this method was 0.12 eV off on average, or 10% of the gap (32% at worst), and mostly too high, where guessing mid-gap is 26% off. Any that it didn't find in the gap (6) count as at its edge. That passed our mark. The tests of the method as it's run here weren't blind: the calculation, and our rules for which values count, were refined after results on those cases had been seen, though nothing was fitted to them."}, "values": {"host_band_gap_eV": 5.13, "stable_charges": null, "transition_levels": [{"charges": "+3/+2", "above_valence_band_eV": null, "below_conduction_band_eV": null}, {"charges": "+2/+1", "above_valence_band_eV": null, "below_conduction_band_eV": null}, {"charges": "+1/0", "above_valence_band_eV": null, "below_conduction_band_eV": null}, {"charges": "0/-2", "above_valence_band_eV": 2.51, "below_conduction_band_eV": 2.62}, {"charges": "-2/-3", "above_valence_band_eV": 3.39, "below_conduction_band_eV": 1.74}, {"charges": "-3/-4", "above_valence_band_eV": 3.53, "below_conduction_band_eV": 1.6}]}}, "DD-RSH-CAM": {"method": {"name": "DD-RSH-CAM supercell at one k-point, with the atoms relaxed from where r²SCAN left them after a search in PBEsol, and corrected for its size, with r²SCAN's changes of energy in a larger supercell of 190 atoms", "program": "Our DFT code, after the semilocal runs in VASP 6.6.1, with our own scripts for the search, the relaxations and the size correction", "known_error": "As it's run here, against 31 measured levels of 4d and 5d metals on a site (21 in Si or Ge), this method was 0.17 eV off on average, or 13% of the gap (32% at worst), and mostly too high, where guessing mid-gap is 25% off. Any that it didn't find in the gap (6) count as at its edge. That passed our mark. It gave no value for 2 more. The tests of the method as it's run here weren't blind: the calculation, and our rules for which values count, were refined after results on those cases had been seen, though nothing was fitted to them."}, "values": {"host_band_gap_eV": 6.19, "stable_charges": null, "transition_levels": [{"charges": "+3/+2", "above_valence_band_eV": null, "below_conduction_band_eV": null}, {"charges": "+2/+1", "above_valence_band_eV": null, "below_conduction_band_eV": null}, {"charges": "+1/0", "above_valence_band_eV": null, "below_conduction_band_eV": null}, {"charges": "0/-2", "above_valence_band_eV": 3.01, "below_conduction_band_eV": 3.18}, {"charges": "-2/-3", "above_valence_band_eV": 3.8, "below_conduction_band_eV": 2.4}, {"charges": "-3/-4", "above_valence_band_eV": 4.17, "below_conduction_band_eV": 2.02}]}}}, "formation_energy_from_the_elements_in_mid_gap": {"about": "The guest comes from its element at 0 K, and any atom that it replaces returns to its own, so no compound limits their chemical potentials. The Fermi level is in the middle of HSE06's gap, and each method has its own lowest charge there. The elements have r²SCAN's structures and magnetic orders in each method, but for weak moments and moves worth under 0.05 eV, and any change that r²SCAN found in a larger supercell is added in each. Unless it's noted otherwise, the r²SCAN and rev-vdW-DF2 values are VASP's, shifted by our DFT code's difference from it on single points in r²SCAN. The HSE06 value comes from the same code and supercells as its levels, with no dispersion forces. The rev-vdW-DF2 value comes from single points in VASP on r²SCAN's structures and spins, at each charge within 0.5 eV of the lowest in r²SCAN. HSE06's and rev-vdW-DF2's formation energies haven't been checked against measurements. The shift of VASP's values is 0.53 eV upwards.", "r²SCAN": {"program": "VASP, shifted towards our DFT code", "charge": 0, "energy_eV": 11.59}, "HSE06": {"no_value": "It isn't settled in this method."}, "rev-vdW-DF2": {"program": "VASP, shifted towards our DFT code", "charge": 0, "energy_eV": 11.02}, "agreement": {"on_the_sign": "they agree", "spread_eV": 0.57, "spread_as_percent_of_the_mean_size": 5}}, "explaining_quantities": {"about": "These are for the first supercell, and the charges that came out stable, except those whose energy is only an estimate. Each functional relaxes from the last one's structure, and stops once it's predicted to gain under 8 meV more (16 in r²SCAN, after its first step), so distances may be a few hundredths of an Å off its own minimum, or still the last one's. One k-point can split bonds that should be equal, by as much as 6% for a soft centre in a narrow gap, and so a splitting of that size doesn't show a real distortion. A guest's move off its site may be false too. Orbitals are Kohn–Sham ones at the supercell's one k-point, which misses the band edges, and count from that functional's own valence-band top with no correction for the cell's charge, so they aren't transition levels. The nearest atoms needn't all be bonded.", "host_band_edges_on_r²SCAN's_structure_with_the_mean_potentials_aligned": {"r²SCAN": {"valence_band_top_eV": 0.0, "conduction_band_bottom_eV": 3.94}, "HSE06": {"valence_band_top_eV": -0.71, "conduction_band_bottom_eV": 4.32}}, "host_static_permittivity_in_r²SCAN_principal_values": [24.3, 39.6, 39.6], "r²SCAN": {"moments_and_shares": "within VASP's atomic spheres", "nearest_atoms_of_the_replaced_atom_Å": {"O": [1.9, 1.9, 1.9, 2.13, 2.13, 2.14]}, "by_charge": {"+4": {"is_settled": false, "nearest_atoms_Å": {"O": [1.96, 1.97, 1.97, 1.99, 2.05, 2.06]}, "guest_off_its_site_Å": 0.46, "largest_move_of_a_host_atom_Å": 0.88, "the_cell's_moment_μB": 2, "moment_on_the_guest_μB": 0.05, "highest_filled_orbital": {"eV": -0.02, "percent_on_the_guest": 0}, "lowest_empty_orbital": {"eV": 0.41, "percent_on_the_guest": 2}}, "+3": {"is_settled": false, "nearest_atoms_Å": {"O": [1.98, 1.98, 1.98, 1.98, 1.99, 1.99]}, "guest_off_its_site_Å": 0.21, "largest_move_of_a_host_atom_Å": 0.18, "the_cell's_moment_μB": 3, "moment_on_the_guest_μB": 0.12, "highest_filled_orbital": {"eV": -0.02, "percent_on_the_guest": 0}, "lowest_empty_orbital": {"eV": 0.76, "percent_on_the_guest": 5}}, "+2": {"is_settled": false, "nearest_atoms_Å": {"O": [1.97, 1.98, 1.98, 1.98, 2.0, 2.04]}, "guest_off_its_site_Å": 0.19, "largest_move_of_a_host_atom_Å": 0.23, "the_cell's_moment_μB": 2, "moment_on_the_guest_μB": 0.11, "highest_filled_orbital": {"eV": 0.17, "percent_on_the_guest": 8}, "lowest_empty_orbital": {"eV": 0.78, "percent_on_the_guest": 8}}, "+1": {"is_settled": false, "nearest_atoms_Å": {"O": [1.97, 1.97, 1.98, 1.99, 2.01, 2.03]}, "guest_off_its_site_Å": 0.16, "largest_move_of_a_host_atom_Å": 0.1, "the_cell's_moment_μB": 1, "moment_on_the_guest_μB": 0.11, "highest_filled_orbital": {"eV": 0.3, "percent_on_the_guest": 10}, "lowest_empty_orbital": {"eV": 0.48, "percent_on_the_guest": 15}}, "0": {"no_atom_moved_in_this_functional": true, "nearest_atoms_Å": {"O": [1.99, 1.99, 1.99, 2.02, 2.03, 2.03]}, "guest_off_its_site_Å": 0.16, "largest_move_of_a_host_atom_Å": 0.07, "the_cell's_moment_μB": 0, "highest_filled_orbital": {"eV": 0.29, "percent_on_the_guest": 16}, "lowest_empty_orbital": {"eV": 2.38, "percent_on_the_guest": 36}}, "-2": {"nearest_atoms_Å": {"O": [1.99, 2.0, 2.04, 2.04, 2.39, 2.44]}, "guest_off_its_site_Å": 0.13, "largest_move_of_a_host_atom_Å": 0.43, "the_cell's_moment_μB": 0, "highest_filled_orbital": {"eV": 1.5, "percent_on_the_guest": 42}, "lowest_empty_orbital": {"eV": 2.89, "percent_on_the_guest": 38}}, "-3": {"nearest_atoms_Å": {"O": [2.1, 2.1, 2.19, 2.2, 2.32, 2.42]}, "guest_off_its_site_Å": 0.06, "largest_move_of_a_host_atom_Å": 0.39, "the_cell's_moment_μB": 1, "moment_on_the_guest_μB": 0.49, "highest_filled_orbital": {"eV": 2.08, "percent_on_the_guest": 44}, "lowest_empty_orbital": {"eV": 2.94, "percent_on_the_guest": 46}}, "-4": {"nearest_atoms_Å": {"O": [2.01, 2.02, 2.46, 2.66], "Li": [2.73], "Nb": [2.84]}, "guest_off_its_site_Å": 0.89, "largest_move_of_a_host_atom_Å": 0.6, "the_cell's_moment_μB": 0, "highest_filled_orbital": {"eV": 1.84, "percent_on_the_guest": 53}, "lowest_empty_orbital": {"eV": 3.8, "percent_on_the_guest": 0}}}}, "HSE06": {"moments_and_shares": "Hirshfeld's and Voronoi's, in our DFT code", "nearest_atoms_of_the_replaced_atom_Å": {"O": [1.86, 1.87, 1.87, 2.13, 2.13, 2.14]}, "by_charge": {"+4": {"is_settled": false, "nearest_atoms_Å": {"O": [1.92, 1.93, 1.94, 1.97, 2.07, 2.08]}, "guest_off_its_site_Å": 0.56, "largest_move_of_a_host_atom_Å": 0.93, "the_cell's_moment_μB": 2, "moment_on_the_guest_μB": 0.07, "highest_filled_orbital": {"eV": 0.01, "percent_on_the_guest": 0}, "lowest_empty_orbital": {"eV": 2.0, "percent_on_the_guest": 3}}, "+3": {"is_settled": false, "nearest_atoms_Å": {"O": [1.95, 1.95, 1.95, 1.98, 1.98, 1.98]}, "guest_off_its_site_Å": 0.29, "largest_move_of_a_host_atom_Å": 0.21, "the_cell's_moment_μB": 3, "moment_on_the_guest_μB": 0.15, "highest_filled_orbital": {"eV": -0.02, "percent_on_the_guest": 0}, "lowest_empty_orbital": {"eV": 2.07, "percent_on_the_guest": 9}}, "+2": {"is_settled": false, "nearest_atoms_Å": {"O": [1.94, 1.96, 1.96, 1.96, 1.98, 2.02]}, "guest_off_its_site_Å": 0.25, "largest_move_of_a_host_atom_Å": 0.26, "the_cell's_moment_μB": 2, "moment_on_the_guest_μB": 0.11, "highest_filled_orbital": {"eV": 0.1, "percent_on_the_guest": 5}, "lowest_empty_orbital": {"eV": 2.15, "percent_on_the_guest": 7}}, "+1": {"is_settled": false, "nearest_atoms_Å": {"O": [1.96, 1.96, 1.96, 1.97, 2.0, 2.02]}, "guest_off_its_site_Å": 0.22, "largest_move_of_a_host_atom_Å": 0.25, "the_cell's_moment_μB": 1, "moment_on_the_guest_μB": 0.06, "highest_filled_orbital": {"eV": 0.15, "percent_on_the_guest": 8}, "lowest_empty_orbital": {"eV": 2.24, "percent_on_the_guest": 6}}, "0": {"is_settled": false, "nearest_atoms_Å": {"O": [1.97, 1.97, 1.97, 2.01, 2.01, 2.01]}, "guest_off_its_site_Å": 0.17, "largest_move_of_a_host_atom_Å": 0.06, "the_cell's_moment_μB": 0, "highest_filled_orbital": {"eV": 0.23, "percent_on_the_guest": 11}, "lowest_empty_orbital": {"eV": 3.67, "percent_on_the_guest": 32}}, "-2": {"is_settled": false, "nearest_atoms_Å": {"O": [1.98, 1.98, 2.03, 2.04, 2.42, 2.44]}, "guest_off_its_site_Å": 0.14, "largest_move_of_a_host_atom_Å": 0.47, "the_cell's_moment_μB": 0, "highest_filled_orbital": {"eV": 1.4, "percent_on_the_guest": 34}, "lowest_empty_orbital": {"eV": 4.22, "percent_on_the_guest": 34}}, "-3": {"is_settled": false, "nearest_atoms_Å": {"O": [2.1, 2.11, 2.21, 2.22, 2.35, 2.44]}, "guest_off_its_site_Å": 0.07, "largest_move_of_a_host_atom_Å": 0.44, "the_cell's_moment_μB": 1, "moment_on_the_guest_μB": 0.55, "highest_filled_orbital": {"eV": 2.1, "percent_on_the_guest": 39}, "lowest_empty_orbital": {"eV": 4.21, "percent_on_the_guest": 44}}, "-4": {"is_settled": false, "nearest_atoms_Å": {"O": [1.99, 2.0, 2.5, 2.7], "Li": [2.69], "Nb": [2.86]}, "guest_off_its_site_Å": 0.92, "largest_move_of_a_host_atom_Å": 0.6, "the_cell's_moment_μB": 0, "highest_filled_orbital": {"eV": 2.03, "percent_on_the_guest": 48}, "lowest_empty_orbital": {"eV": 5.13, "percent_on_the_guest": 0}}}}, "DD-RSH-CAM": {"moments_and_shares": "Hirshfeld's and Voronoi's, in our DFT code", "nearest_atoms_of_the_replaced_atom_Å": {"O": [1.85, 1.86, 1.86, 2.13, 2.13, 2.13]}, "by_charge": {"+4": {"is_settled": false, "nearest_atoms_Å": {"O": [1.9, 1.92, 1.93, 1.98, 2.08, 2.08]}, "guest_off_its_site_Å": 0.58, "largest_move_of_a_host_atom_Å": 0.96, "the_cell's_moment_μB": 2, "moment_on_the_guest_μB": 0.09, "highest_filled_orbital": {"eV": 0.02, "percent_on_the_guest": 0}, "lowest_empty_orbital": {"eV": 3.66, "percent_on_the_guest": 18}}, "+3": {"is_settled": false, "nearest_atoms_Å": {"O": [1.94, 1.94, 1.94, 1.98, 1.98, 1.98]}, "guest_off_its_site_Å": 0.32, "largest_move_of_a_host_atom_Å": 0.23, "the_cell's_moment_μB": 3, "moment_on_the_guest_μB": 0.12, "highest_filled_orbital": {"eV": -0.01, "percent_on_the_guest": 0}, "lowest_empty_orbital": {"eV": 3.92, "percent_on_the_guest": 7}}, "+2": {"is_settled": false, "nearest_atoms_Å": {"O": [1.93, 1.95, 1.95, 1.97, 1.98, 2.01]}, "guest_off_its_site_Å": 0.28, "largest_move_of_a_host_atom_Å": 0.28, "the_cell's_moment_μB": 2, "moment_on_the_guest_μB": 0.08, "highest_filled_orbital": {"eV": 0.05, "percent_on_the_guest": 5}, "lowest_empty_orbital": {"eV": 4.09, "percent_on_the_guest": 6}}, "+1": {"is_settled": false, "nearest_atoms_Å": {"O": [1.94, 1.95, 1.96, 1.97, 2.0, 2.02]}, "guest_off_its_site_Å": 0.23, "largest_move_of_a_host_atom_Å": 0.26, "the_cell's_moment_μB": 1, "moment_on_the_guest_μB": 0.04, "highest_filled_orbital": {"eV": 0.05, "percent_on_the_guest": 6}, "lowest_empty_orbital": {"eV": 4.26, "percent_on_the_guest": 4}}, "0": {"is_settled": false, "nearest_atoms_Å": {"O": [1.95, 1.96, 1.96, 2.01, 2.01, 2.01]}, "guest_off_its_site_Å": 0.16, "largest_move_of_a_host_atom_Å": 0.06, "the_cell's_moment_μB": 0, "highest_filled_orbital": {"eV": 0.16, "percent_on_the_guest": 9}, "lowest_empty_orbital": {"eV": 4.8, "percent_on_the_guest": 31}}, "-2": {"is_settled": false, "nearest_atoms_Å": {"O": [1.96, 1.97, 2.03, 2.03, 2.42, 2.45]}, "guest_off_its_site_Å": 0.14, "largest_move_of_a_host_atom_Å": 0.48, "the_cell's_moment_μB": 0, "highest_filled_orbital": {"eV": 1.41, "percent_on_the_guest": 32}, "lowest_empty_orbital": {"eV": 5.38, "percent_on_the_guest": 33}}, "-3": {"is_settled": false, "nearest_atoms_Å": {"O": [2.1, 2.1, 2.21, 2.22, 2.35, 2.43]}, "guest_off_its_site_Å": 0.08, "largest_move_of_a_host_atom_Å": 0.44, "the_cell's_moment_μB": 1, "moment_on_the_guest_μB": 0.58, "highest_filled_orbital": {"eV": 1.95, "percent_on_the_guest": 36}, "lowest_empty_orbital": {"eV": 5.45, "percent_on_the_guest": 43}}, "-4": {"is_settled": false, "nearest_atoms_Å": {"O": [2.01, 2.02, 2.52, 2.71], "Li": [2.71, 2.83]}, "guest_off_its_site_Å": 0.91, "largest_move_of_a_host_atom_Å": 0.6, "the_cell's_moment_μB": 0, "highest_filled_orbital": {"eV": 2.12, "percent_on_the_guest": 50}, "lowest_empty_orbital": {"eV": 6.21, "percent_on_the_guest": 0}}}}}, "structure": {"host": {"relaxed_in": "r²SCAN", "relaxed_by": "our DFT code", "cell": {"a": 5.138, "c": 13.884}, "sites": [["Li", "6a", 0, 0, 0], ["Nb", "6a", 0, 0, 0.2181], ["O", "18b", 0.0448, 0.3435, 0.2812]], "starting_structure": "a measured one from the Crystallography Open Database"}, "defect_in_r²SCAN": {"supercell_vectors_Å": [[-5.138, -8.899, 0.0], [-10.275, 0.0, 0.0], [-5.138, -2.966, -9.256]], "the_16_nearest_atoms_from_the_guest_by_charge_Å": {"+4, not settled": [["O", 0.9, -1.22, -1.25], ["O", -0.82, -1.4, 1.1], ["O", -1.53, 0.03, -1.24], ["O", 0.84, 1.47, -1.04], ["O", 1.14, 0.51, 1.62], ["O", -0.08, 1.13, 1.72], ["Li", 0.06, 0.12, -2.88], ["Li", -2.66, -1.36, -0.34], ["Li", 2.76, -1.46, -0.42], ["Li", 0.13, 3.23, -0.36], ["O", -1.5, -2.9, -0.89], ["Nb", 0.06, -2.9, -1.97], ["Li", 0.15, -2.87, 2.05], ["O", 2.0, -2.68, 1.27], ["Nb", -2.52, 1.68, -1.91], ["O", -1.75, 3.03, -0.86]], "+3, not settled": [["O", 0.77, -1.38, -1.19], ["O", 0.8, 1.35, -1.21], ["O", -1.59, 0.02, -1.19], ["O", -0.8, 1.42, 1.13], ["O", 1.63, -0.02, 1.14], ["O", -0.83, -1.4, 1.14], ["Li", 0.0, 0.01, -2.95], ["Li", 0.03, 3.07, -0.54], ["Li", 2.65, -1.57, -0.54], ["Li", -2.69, -1.51, -0.54], ["Li", -2.67, 1.46, 1.83], ["Li", 2.6, 1.59, 1.83], ["Li", 0.07, -3.04, 1.84], ["O", 1.92, -2.89, 1.08], ["O", 1.53, 3.11, 1.08], ["O", -3.47, -0.23, 1.09]], "+2, not settled": [["O", 1.62, -0.02, 1.11], ["O", -0.81, -1.39, 1.15], ["O", 0.79, 1.31, -1.26], ["O", -0.75, 1.53, 1.01], ["O", -1.59, 0.0, -1.21], ["O", 0.73, -1.45, -1.23], ["Li", -0.02, -0.07, -2.95], ["Li", -0.02, 2.97, -0.5], ["Li", 2.61, -1.63, -0.57], ["Li", -2.7, -1.55, -0.58], ["Li", -2.58, 1.39, 1.77], ["Li", 2.61, 1.55, 1.82], ["Li", 0.05, -3.09, 1.82], ["O", 1.57, 3.08, 1.07], ["O", 1.88, -2.92, 1.04], ["Nb", 2.58, 1.43, -2.14]], "+1, not settled": [["O", 1.64, -0.11, 1.07], ["O", -0.72, 1.52, 1.04], ["O", -0.94, -1.39, 1.06], ["O", -1.57, 0.06, -1.22], ["O", 0.87, 1.31, -1.26], ["O", 0.73, -1.45, -1.22], ["Li", 0.02, -0.02, -2.91], ["Li", 0.0, 2.95, -0.5], ["Li", -2.56, -1.54, -0.51], ["Li", 2.6, -1.54, -0.54], ["Li", -2.56, 1.45, 1.74], ["Li", 0.02, -2.99, 1.74], ["Li", 2.59, 1.51, 1.76], ["O", 1.59, 3.08, 1.05], ["O", 1.9, -2.91, 1.04], ["O", -3.46, -0.2, 1.06]], "0": [["O", -0.71, 1.54, 1.03], ["O", -0.98, -1.38, 1.04], ["O", 1.69, -0.16, 1.03], ["O", 0.7, -1.44, -1.23], ["O", 0.87, 1.33, -1.26], ["O", -1.6, 0.1, -1.25], ["Li", -0.01, 0.01, -2.89], ["Li", -0.02, 2.95, -0.49], ["Li", 2.57, -1.45, -0.49], ["Li", -2.54, -1.5, -0.5], ["Li", -2.56, 1.48, 1.74], ["Li", 0.0, -2.95, 1.75], ["Li", 2.56, 1.48, 1.74], ["O", 1.59, 3.09, 1.05], ["O", 1.87, -2.93, 1.06], ["O", -3.47, -0.17, 1.06]], "-2": [["O", -0.71, 1.56, 1.02], ["O", 1.7, -0.18, 1.04], ["O", 0.68, -1.45, -1.27], ["O", -1.61, 0.13, -1.25], ["O", -1.25, -1.74, 1.06], ["O", 0.91, 1.58, -1.62], ["Li", 0.04, 0.05, -2.83], ["Li", -0.04, 2.88, -0.58], ["Li", 2.54, -1.42, -0.55], ["Li", -2.54, -1.49, -0.51], ["Li", 2.53, 1.45, 1.71], ["Li", -2.56, 1.41, 1.69], ["Li", -0.06, -3.03, 1.75], ["O", 1.57, 3.02, 0.99], ["O", 1.83, -2.95, 1.01], ["O", -3.53, -0.21, 1.01]], "-3": [["O", 1.84, -0.18, 0.99], ["O", -0.77, 1.7, 0.97], ["O", 0.74, -1.49, -1.43], ["O", -1.69, 0.11, -1.41], ["O", -1.23, -1.7, 0.99], ["O", 0.91, 1.55, -1.63], ["Li", 0.02, 0.04, -2.83], ["Li", -0.05, 2.87, -0.62], ["Li", 2.53, -1.4, -0.6], ["Li", -2.51, -1.47, -0.58], ["Li", 2.55, 1.48, 1.66], ["Li", -2.56, 1.46, 1.65], ["Li", -0.03, -3.0, 1.68], ["O", 1.58, 3.05, 0.94], ["O", 1.83, -2.93, 0.95], ["O", -3.5, -0.17, 0.94]], "-4": [["O", -0.65, -1.9, 0.08], ["O", -0.28, 2.0, 0.06], ["O", 2.45, -0.13, 0.18], ["O", -1.26, 0.14, -2.34], ["Li", -2.06, 1.59, 0.84], ["Nb", -1.96, -1.44, 1.47], ["Li", -1.96, -1.44, -1.51], ["O", -1.42, 0.08, 2.56], ["O", 1.21, -1.45, -2.26], ["O", -2.99, -0.12, 0.15], ["O", 1.42, 1.46, -2.29], ["Li", 0.57, -3.04, 0.88], ["O", 1.36, -1.61, 2.45], ["Li", 0.49, 0.04, 3.2], ["Li", 0.46, 2.86, -1.47], ["O", 1.48, 1.62, 2.45]]}}}, "notes": {"on all the methods": ["Charges from +4 to −4 were calculated, in a supercell of 80 atoms whose images lie 10.3 Å apart. There, at one mean-value k-point, away from Γ, VASP relaxed 129 defect structures with PBEsol, and then, with r²SCAN, the best at each charge that the defect held. A relaxation stops, often at its first step in the second functional, once it is predicted to gain under 4 meV more in the first or 8 meV in the second (16 after its first step), and that gain is counted. One that runs out of steps may have up to 50 meV left. The size correction (after Kumagai and Oba) uses a static permittivity of 24 to 40 by axis. Of the structures in PBEsol, 68 began from random distortions, at charges of +4, +3, +2, +1, 0, −1, −2, −3 and −4, and eleven of these came to no usable end. Where PBEsol left other forms near the best there, the lowest few were relaxed in r²SCAN too. Last, five in PBEsol began from the best structure of a nearby charge. That stage, with its finds carried to nearby charges, lowered the first supercell's own state by 0.13 eV at −4.", "Only the nearest neighbours are listed, so longer bonds may be left out.", "Every value leaves out spin–orbit coupling, which in r²SCAN narrows the host's gap by 0.04 eV (1%). It is strong in the 5d shell of Au, so any level or spin that involves that shell is less sure.", "The host was relaxed with its symmetry kept. On a coarser k-mesh that both codes took, VASP's gap with the supercell's PAW files differs from our DFT code's in HSE06 by −0.108 eV (−2.2%), and in DD-RSH-CAM by −0.125 eV (−2.1%). The conduction-band bottom is set by our DFT code's gap, so depths below it from VASP's cells would change by as much against VASP's own.", "DD-RSH-CAM's share of exact exchange comes from the electronic permittivity in r²SCAN, and wasn't made self-consistent. Fitted to the screening in the random-phase approximation on r²SCAN's bands, its inverse range is 1.40 Å⁻¹.", "The search can still miss a lower structure. In 91 settled defects of a random sample, twelve further random starting structures at each charge that they held lowered the least energy at some Fermi level by over 0.1 eV in 11, in r²SCAN's first supercell. The median of those falls was 0.4 eV (17% of the gap), and the largest 1.9 eV. Counting unstable charges too, 27 of 424 states fell by over 0.1 eV. This record's values include no such further random structures.", "At a charge of −4, the stage with random starts replaced the search's earlier state, for a gain of under 0.5 eV. That earlier state didn't go on to any larger supercell or hybrid, where it could be the lower. ", "To scale any error here, 0.1 eV is 2% of this crystal's gap in HSE06. The tests and other runs of ours that the methods' notes cite mostly used earlier builds of the programs."], "on r²SCAN": ["Aligned by the mean electrostatic potential, HSE06's valence-band top lies 0.71 eV below r²SCAN's, and its conduction-band bottom 0.38 eV above r²SCAN's, whose gap is 3.94 eV with the supercell's settings. Unless it is said below, a deep level stays put while those edges move, so its depth changes by that edge's shift.", "With r²SCAN, VASP also relaxed the states that are stable or nearly so in a larger supercell, of 190 atoms whose images lie 13.7 Å apart, and corrected them likewise. That changed their energies by +0.07 eV at +4, +0.05 eV at +3, +0.02 eV at +2, −0.03 eV at +1, +0.02 eV at 0, +0.03 eV at −1, +0.02 eV at −2, +0.02 eV at −3 and +0.05 eV at −4. The results include those changes, while the structures and the relaxation that follows a capture are the first cell's. Any other charge takes the change of the nearest one that was repeated. Not all of that is settled.", "The level (0/−2) takes more than one electron at once, but there the charge −1 lies 0.01 eV higher, so near that a negative U isn't shown.", "At a charge of −2, it has 5 O at 1.99 to 2.39 Å, where Nb had 6 O at 1.88 to 2.14 Å (of which 1 O is now 2.44 Å away). At a charge of −3, with one unpaired electron and 49% of the atoms' spin on one Au, it has 6 O at 2.10 to 2.42 Å, where Nb had 6 O at 1.88 to 2.14 Å. At a charge of 0, it has 6 O at 1.99 to 2.03 Å, where Nb had 6 O at 1.88 to 2.14 Å. At a charge of −4, it has 2 O at 2.01 Å, where Nb had 6 O at 1.88 to 2.14 Å (of which 4 O are now 2.46 to 3.06 Å away), and lies 0.9 Å off the site. At a charge of +1, with one unpaired electron and 40% of the atoms' spin on one O, it has 6 O at 1.97 to 2.03 Å, where Nb had 6 O at 1.88 to 2.14 Å.", "Of that relaxation, 0.29 eV is the correction for the cell's size, mostly for the ions' polarisation beyond it. The motion and its forces are only those within the cell. By the forces that set off that motion, the phonons' mean energy is 73 meV, and so the Huang–Rhys factor is 13. That makes the band 0.62 eV wide at half its height in the cold, and 0.66 eV at 300 K. The two states' parabolas cross 0.81 eV up, which is the classical barrier to capture without light. Any error in HSE06's gap passes into these energies. That isn't among the levels above, since the state at a charge of −1 misses being stable by 0.01 eV where it comes nearest. In that state, with one unpaired electron and 60% of the atoms' spin on one Au and one O, it has 6 O at 1.99 to 2.22 Å, where Nb had 6 O at 1.88 to 2.14 Å. Stiff modes rule the phonons' mean energy, so the Huang–Rhys factor is a lower bound. This isn't the light of a transition within Au's own d or f shells, which wasn't calculated. The hole is taken from its band's edge, though by this method it first traps itself in this crystal, by 0.74 eV, which would lower the zero-phonon line by as much. In our tests of an earlier version of this method in GaN, emission peaks were 0.15 to 0.9 eV too low, or 4 to 26% of its gap.", "Where Au has a partly filled d or f shell, its levels are less sure, since r²SCAN misplaces such a shell.", "At a charge of +4, some of the holes are in a bond between the host's own O atoms. In r²SCAN the lowest such bond that we found in the perfect crystal, calculated likewise, has its own level (+2/0) 0.97 eV above the valence-band top. The defect's state in r²SCAN lies 0.84 eV higher than it would with such holes in such bonds far away, so they are taken as the host's, and that method counts no charge from +4 up. At a charge of +1, but for the move of the valence-band top to HSE06's, holes are bound hardly more deeply than in the perfect crystal, if at all, and may lie on the host. So that charge isn't counted. Whether a charge more positive than 0 is stable isn't known, since that turns on an energy that this method can't give.", "These numbers aren't settled, and are only for information. Counted from the valence-band top, the runs put the level (+4/+3) at 0.21 eV, the level (+3/+2) at 0.88 eV, the level (+2/+1) at 0.99 eV and the level (+1/0) at 1.14 eV.", "O₂ is taken as no richer than at 1000 K and 1 bar, and all else is at 0 K. With the Fermi level less than 0.96 eV below the conduction-band bottom its energy is below zero, so it would form until it had pushed the Fermi level back.", "The charge −3 is stable by only 0.10 eV, which is within this method's error, so it may not be stable at all. In such a compound of Nb, HSE06's gap may be too wide as well as too narrow, and the levels' depths err with it. The edges' error also passes into the formation energies of charged states, and of those with a shallow or localised carrier.", "The chemical potentials rest on energies at 0 K in r²SCAN, by our DFT code, of the elements, the host and any competing phases, each relaxed within its symmetry and searched for lower magnetic states in small cells. Those phases were picked from lists of known and predicted crystals by earlier calculations and learned potentials' estimates, so one may have been missed. Unmeasured cells that seem to be only the host with a little of the guest weren't counted."], "on HSE06": ["Our DFT code then relaxed the perfect cell and ten of the defect's structures in HSE06, on the same lattice. The perfect cell's atoms moved by up to 0.06 Å, which gained 0.96 eV, and the defect's structures were given the same moves beforehand. The valence-band top and the gap of 5.13 eV are HSE06's by our DFT code for the crystal's own cell, whose atoms were relaxed likewise, but on a k-mesh and with its symmetry kept. That widened the gap by 0.10 eV.", "The study in r²SCAN has these doubts. At a charge of +4, some of the holes are in a bond between the host's own O atoms. In r²SCAN the lowest such bond that we found in the perfect crystal, calculated likewise, has its own level (+2/0) 0.97 eV above the valence-band top. The defect's state in r²SCAN lies 0.84 eV higher than it would with such holes in such bonds far away, so they are taken as the host's, and that method counts no charge from +4 up. At a charge of +1, but for the move of the valence-band top to HSE06's, holes are bound hardly more deeply than in the perfect crystal, if at all, and may lie on the host. So that charge isn't counted. Whether a charge more positive than 0 is stable isn't known, since that turns on an energy that this method can't give. The hybrid started only from its structures, so a level beside a charge of +1 isn't settled here either.", "A charge of +4 isn't counted, since in r²SCAN the last carrier at +4 lies on the host, and is repelled by the defect.", "At each structure's end our DFT code searched for a lower electronic state, with the net spin free. The atoms were held in that search, so it can miss a state that is lower only once they have moved. For the states that count it found none more than 0.03 eV lower.", "With r²SCAN, VASP also relaxed the states that are stable or nearly so in a larger supercell, of 190 atoms whose images lie 13.7 Å apart, and corrected them likewise. That changed their energies by +0.07 eV at +4, +0.05 eV at +3, +0.02 eV at +2, −0.03 eV at +1, +0.02 eV at 0, +0.03 eV at −1, +0.02 eV at −2, +0.02 eV at −3 and +0.05 eV at −4. HSE06 wasn't run in that cell, and its energies at those charges are given the same changes. Any other charge takes the change of the nearest one that was repeated.", "As the Fermi level rises through the gap, the defect's charge seems to go from +4 to +3, then +2, then +1, then 0, then −2, then −3, then −4. (+4/+3) isn't settled, and came out 0.61 eV above the valence-band top and 4.52 eV below the conduction-band bottom. (+3/+2) isn't settled, and came out 0.82 eV above the valence-band top and 4.31 eV below the conduction-band bottom. (+2/+1) isn't settled, and came out 0.90 eV above the valence-band top and 4.23 eV below the conduction-band bottom. (+1/0) isn't settled, and came out 1.14 eV above the valence-band top and 3.99 eV below the conduction-band bottom. (0/−2) lies 2.51 eV above the valence-band top and 2.62 eV below the conduction-band bottom. It takes more than one electron at once, but there the charge −1 lies 0.09 eV higher, so near that a negative U isn't shown. (−2/−3) lies 3.39 eV above the valence-band top and 1.74 eV below the conduction-band bottom. (−3/−4) lies 3.53 eV above the valence-band top and 1.60 eV below the conduction-band bottom.", "Counting from the valence-band top, the study from r²SCAN's energies, in HSE06's gap of 5.03 eV on r²SCAN's structure, has (+4/+3) at 0.21 eV; (+3/+2) at 0.88 eV; (+2/+1) at 0.99 eV; (+1/0) at 1.14 eV; (0/−2) at 2.70 eV; (−2/−3) at 3.40 eV; (−3/−4) at 3.60 eV. Not all of that study's levels are settled.", "At a charge of −2, it has 4 O at 1.98 to 2.04 Å, where Nb had 6 O at 1.84 to 2.14 Å (of which 2 O are now 2.43 Å away). At a charge of −3, with one unpaired electron and 53% of the atoms' spin on one Au, it has 6 O at 2.10 to 2.44 Å, where Nb had 6 O at 1.84 to 2.14 Å. At a charge of 0, it has 6 O at 1.97 to 2.01 Å, where Nb had 6 O at 1.84 to 2.14 Å. At a charge of −4, it has 2 O at 1.99 Å, where Nb had 6 O at 1.84 to 2.14 Å (of which 4 O are now 2.50 to 3.11 Å away), and lies 0.9 Å off the site. At a charge of +1, with one unpaired electron and 81% of the atoms' spin on one O, it has 6 O at 1.96 to 2.02 Å, where Nb had 6 O at 1.84 to 2.14 Å.", "The defect's own relaxation in HSE06 gained 0.34 eV at +4, 0.16 eV at +3, 0.11 eV at +2, 0.25 eV at +1, 0.02 eV at 0, 0.04 eV at −1, 0.06 eV at −2, 0.09 eV at −3 and 0.13 eV at −4.", "The following capture's numbers are only for information, and aren't settled, since one of its two states isn't counted as stable. At a charge of −1 the defect can capture a hole from the valence-band top, which frees 2.61 eV. The atoms then move, by 1.8 amu^½ Å in mass-weighted distance, and give 1.29 eV to phonons, so the emission peaks at 1.32 eV. Of that relaxation, 0.33 eV is the correction for the cell's size, mostly for the ions' polarisation beyond it. The motion and its forces are only those within the cell. By the forces that set off that motion, the phonons' mean energy is 71 meV, and so the Huang–Rhys factor is 18. That makes the band 0.71 eV wide at half its height in the cold, and 0.76 eV at 300 K. The two states' parabolas cross 0.34 eV up, which is the classical barrier to capture without light. Any error in HSE06's gap passes into these energies. This capture is at the level (0/−1), 2.61 eV above the valence-band top and 2.52 eV below the conduction-band bottom. That isn't among the levels above, since the state at a charge of −1 misses being stable by 0.09 eV where it comes nearest. In that state, with one unpaired electron and 63% of the atoms' spin on one Au and one O, it has 6 O at 1.98 to 2.23 Å, where Nb had 6 O at 1.84 to 2.14 Å.", "Where Au has a partly filled d or f shell, its levels are less sure, since its starting structures and spins come from semilocal functionals, and a hybrid too can misplace such a shell.", "The charge −3 is stable by only 0.07 eV, which is within this method's error, so it may not be stable at all. In such a compound of Nb, HSE06's gap may be too wide as well as too narrow, and the levels' depths err with it.", "The search can miss holes that are trapped on separate anions, and the hybrid was given a further start for them only where its notes say so, on one choice of atoms. So a state with several holes may lie lower than any here, by some tenths of an eV or more, which would move or add levels on the valence band's side.", "No charge more positive than +4 was calculated, though it may reach one, so a level may be missing, and the formation energy too high."], "on DD-RSH-CAM": ["Our DFT code then relaxed the perfect cell and ten of the defect's structures in DD-RSH-CAM, on the same lattice. The valence-band top and the gap of 6.19 eV are DD-RSH-CAM's by our DFT code for the crystal's own cell, whose atoms were relaxed likewise, but on a k-mesh and with its symmetry kept. That widened the gap by 0.16 eV. DD-RSH-CAM's share of exact exchange falls from 100% at short range to 20% at long range, which is the inverse of the crystal's electronic permittivity, and is half way between at 0.3 Å. Where a band edge is made of d levels whose shell isn't full, DD-RSH-CAM's gap can be far too wide: by 1 to 3 eV in the monoxides from MnO to NiO (Liu et al., 2020, J. Phys.: Condens. Matter 32, 015502). In our tests it is 0.7 eV too wide in TiO₂, whose shell is empty, and in LiCoO₂, whose cobalt has no moment, it is 6.5 eV where HSE06 gives 4.2.", "The study in r²SCAN has these doubts. At a charge of +4, some of the holes are in a bond between the host's own O atoms. In r²SCAN the lowest such bond that we found in the perfect crystal, calculated likewise, has its own level (+2/0) 0.97 eV above the valence-band top. The defect's state in r²SCAN lies 0.84 eV higher than it would with such holes in such bonds far away, so they are taken as the host's, and that method counts no charge from +4 up. At a charge of +1, but for the move of the valence-band top to HSE06's, holes are bound hardly more deeply than in the perfect crystal, if at all, and may lie on the host. So that charge isn't counted. Whether a charge more positive than 0 is stable isn't known, since that turns on an energy that this method can't give. The hybrid started only from its structures, so a level beside a charge of +1 isn't settled here either.", "A charge of +4 isn't counted, since in r²SCAN the last carrier at +4 lies on the host, and is repelled by the defect.", "At each structure's end our DFT code searched for a lower electronic state, with the net spin free. The atoms were held in that search, so it can miss a state that is lower only once they have moved. For the states that count it found none more than 0.03 eV lower.", "With r²SCAN, VASP also relaxed the states that are stable or nearly so in a larger supercell, of 190 atoms whose images lie 13.7 Å apart, and corrected them likewise. That changed their energies by +0.07 eV at +4, +0.05 eV at +3, +0.02 eV at +2, −0.03 eV at +1, +0.02 eV at 0, +0.03 eV at −1, +0.02 eV at −2, +0.02 eV at −3 and +0.05 eV at −4. DD-RSH-CAM wasn't run in that cell, and its energies at those charges are given the same changes. Any other charge takes the change of the nearest one that was repeated.", "As the Fermi level rises through the gap, the defect's charge seems to go from +4 to +3, then +2, then +1, then 0, then −2, then −3, then −4. (+4/+3) isn't settled, and came out 1.07 eV above the valence-band top and 5.12 eV below the conduction-band bottom. (+3/+2) isn't settled, and came out 1.83 eV above the valence-band top and 4.37 eV below the conduction-band bottom. (+2/+1) isn't settled, and came out 1.92 eV above the valence-band top and 4.27 eV below the conduction-band bottom. (+1/0) isn't settled, and came out 2.13 eV above the valence-band top and 4.07 eV below the conduction-band bottom. (0/−2) lies 3.01 eV above the valence-band top and 3.18 eV below the conduction-band bottom. It takes more than one electron at once, but there the charge −1 lies 0.08 eV higher, so near that a negative U isn't shown. (−2/−3) lies 3.80 eV above the valence-band top and 2.40 eV below the conduction-band bottom. (−3/−4) lies 4.17 eV above the valence-band top and 2.02 eV below the conduction-band bottom.", "Counting from the valence-band top, the study from r²SCAN's energies, in HSE06's gap of 5.0 eV, has (+4/+3) at 0.21 eV; (+3/+2) at 0.88 eV; (+2/+1) at 0.99 eV; (+1/0) at 1.14 eV; (0/−2) at 2.70 eV; (−2/−3) at 3.40 eV; (−3/−4) at 3.60 eV. That puts (+4/+3) 4.82 eV, (+3/+2) 4.15 eV, (+2/+1) 4.04 eV, (+1/0) 3.89 eV, (0/−2) 2.33 eV, (−2/−3) 1.63 eV and (−3/−4) 1.43 eV below HSE06's conduction-band bottom. Not all of that study's levels are settled.", "At a charge of −2, it has 4 O at 1.96 to 2.03 Å, where Nb had 6 O at 1.83 to 2.13 Å (of which 2 O are now 2.42 to 2.45 Å away). At a charge of −3, with one unpaired electron and 56% of the atoms' spin on one Au, it has 6 O at 2.10 to 2.43 Å, where Nb had 6 O at 1.83 to 2.13 Å. At a charge of 0, it has 6 O at 1.95 to 2.01 Å, where Nb had 6 O at 1.83 to 2.13 Å. At a charge of −4, it has 2 O at 2.02 Å, where Nb had 6 O at 1.83 to 2.13 Å (of which 4 O are now 2.52 to 3.10 Å away), and lies 0.9 Å off the site. At a charge of +1, with one unpaired electron and 85% of the atoms' spin on one O, it has 6 O at 1.94 to 2.02 Å, where Nb had 6 O at 1.83 to 2.13 Å.", "The defect's own relaxation in DD-RSH-CAM gained 0.59 eV at +4, 0.32 eV at +3, 0.23 eV at +2, 0.37 eV at +1, 0.03 eV at 0, 0.07 eV at −1, 0.11 eV at −2, 0.17 eV at −3 and 0.31 eV at −4.", "The following capture's numbers are only for information, and aren't settled, since one of its two states isn't counted as stable. At a charge of 0 the defect can capture an electron from the conduction-band bottom, which frees 3.10 eV. The atoms then move, by 1.9 amu^½ Å in mass-weighted distance, and give 1.47 eV to phonons, so the emission peaks at 1.63 eV. Of that relaxation, 0.37 eV is the correction for the cell's size, mostly for the ions' polarisation beyond it. The motion and its forces are only those within the cell. By the forces that set off that motion, the phonons' mean energy is 82 meV, and so the Huang–Rhys factor is 18. That makes the band 0.82 eV wide at half its height in the cold, and 0.85 eV at 300 K. The two states' parabolas cross 0.45 eV up, which is the classical barrier to capture without light. Any error in DD-RSH-CAM's gap passes into these energies. This capture is at the level (0/−1), 3.09 eV above the valence-band top and 3.10 eV below the conduction-band bottom. That isn't among the levels above, since the state at a charge of −1 misses being stable by 0.08 eV where it comes nearest. In that state, with one unpaired electron and 68% of the atoms' spin on one Au and one O, it has 6 O at 1.96 to 2.24 Å, where Nb had 6 O at 1.83 to 2.13 Å.", "Where Au has a partly filled d or f shell, its levels are less sure, since its starting structures and spins come from semilocal functionals, and a hybrid too can misplace such a shell.", "The search can miss holes that are trapped on separate anions, and the hybrid was given a further start for them only where its notes say so, on one choice of atoms. So a state with several holes may lie lower than any here, by some tenths of an eV or more, which would move or add levels on the valence band's side.", "No charge more positive than +4 was calculated, though it may reach one, so a level may be missing, and the formation energy too high."]}, "run_times": ["HSE06 single point, with a search for lower states, in our DFT code, 2 runs (80 atoms): 170 to 359 s each on 8 vCPUs (AMD EPYC).", "HSE06 relaxation, with a search for lower states, in our DFT code, 11 runs (80 atoms): 281 to 3,641 s each on 8 vCPUs (AMD EPYC, Intel Xeon).", "HSE06 band edges of the host in our DFT code (10 atoms): 14 s on 16 vCPUs (AMD EPYC).", "HSE06 relaxation of the host's own cell in our DFT code (10 atoms): 31 s on 8 vCPUs (AMD EPYC).", "HSE06 band edges of the host in our DFT code (10 atoms): 104 s on 8 vCPUs (Intel Xeon).", "DD-RSH-CAM single point, with a search for lower states, in our DFT code, 2 runs (80 atoms): 384 to 1,264 s each on 8 vCPUs (AMD EPYC).", "DD-RSH-CAM relaxation, with a search for lower states, in our DFT code, 11 runs (80 atoms): 386 to 8,142 s each on 8 vCPUs (AMD EPYC, Intel Xeon).", "DD-RSH-CAM band edges of the host in our DFT code (10 atoms): 30 s on 16 vCPUs (AMD EPYC).", "DD-RSH-CAM relaxation of the host's own cell in our DFT code (10 atoms): 57 s on 8 vCPUs (AMD EPYC).", "DD-RSH-CAM band edges of the host in our DFT code (10 atoms): 84 s on 8 vCPUs (Intel Xeon).", "HSE06 single point of a reference in our DFT code, 2 runs (1 atoms): 15 to 20 s each on 8 vCPUs (AMD EPYC).", "r²SCAN single point, with a search for lower states, in our DFT code, 9 runs (80 atoms): 29 to 199 s each on 8 vCPUs (AMD EPYC, Intel Xeon).", "r²SCAN single point of a reference in our DFT code, 2 runs (1 atoms): 5 to 7 s each on 8 vCPUs (AMD EPYC, Intel Xeon).", "G₀W₀ of the host in our DFT code (10 atoms): 11 s on 16 vCPUs (AMD EPYC).", "G₀W₀ of a doped supercell in our DFT code, 3 runs (80 atoms): 54 to 64 s each on 16 vCPUs (AMD EPYC, Intel Xeon)."]}